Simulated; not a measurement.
{"formula": "YZn2Ge", "space_group": "P4/mmm", "property": "Bader charges", "method": {"name": "r²SCAN, with Bader's analysis of the density", "program": "our DFT code", "known_error": "In our tests on over 100 crystals, our DFT code's and VASP's mean charges of an element differed by 0.01 e in the median, and by about 0.3 e at most, in perchlorates, where our DFT code's match a calculation with all the electrons."}, "notes": ["A Bader charge is not an oxidation state: in a salt it's usually smaller, and in an alloy it also counts how the atoms share the space.", "Our own script averages the atoms' charges, and gives any maximum of the density on a bond between two like atoms of a non-metal or metalloid to those atoms.", "Electrons between the atoms, as in an electride, count as an atom's unless the density has a maximum there."], "structure": {"cell": {"a": 4.119, "c": 4.394}, "sites": [["Y", "1a", 0, 0, 0], ["Zn", "2e", 0, 0.5, 0.5], ["Ge", "1c", 0.5, 0.5, 0]], "relaxed_in": "r²SCAN", "starting_structure": "a calculated one from the Alexandria database"}, "values": {"mean_charges_e": {"Y": 1.53, "Zn": -0.26, "Ge": -1.0}, "mean_basin_volumes_Å3": {"Y": 15.0, "Zn": 18.0, "Ge": 23.6}}, "ground_state": {"method": "r²SCAN", "program": "our DFT code", "energy_above_hull_meV_per_atom": 177, "magnetic_order": "none"}, "run_times": {"this_property": ["Our DFT code, r²SCAN single point with Bader charges (4 atoms, 2,816 k-points): 32 s on 4 vCPUs (Intel Xeon)."]}}